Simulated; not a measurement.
{"material": "Co₂Si on β-Ga₂O₃(100)", "family": "contacts to zinc oxide and gallium oxide", "design": {"semiconductor": "beta-Ga2O3", "face": "(100)", "contact": "Co2Si"}, "name": "Co₂Si on β-Ga₂O₃(100)", "semiconductor": "beta-Ga2O3", "semiconductor_face": "(100)", "contact": "Co2Si", "contact_structure": "Co₂Si type", "contact_space_group": "Pnma", "spin": "collinear, started from parallel moments", "terminating_element": null, "segregated_element": null, "method": "Periodic cells of alternating semiconductor and contact, each with two interfaces and its own orientation of the contact, which takes the strain. The learned potential PET-MAD chose each cell's endings and arrangement. The DFT code then relaxed all but the semiconductor's middle in r²SCAN (PAW, 480 eV). A barrier joins r²SCAN's Fermi level to the bulk's HSE06 band edges through the electrostatic potential in that middle. It and the interface energy are means of the cell's two interfaces. The interface energy is against the bulk semiconductor and the strained contact, whose strain energy is r²SCAN's, at the chemical potentials given, which are in the middle of any range that is left free, and against the pure element for any added atoms. What any stress in that crystal adds to their difference is taken out. The comparison with measurements doesn't test that strain energy. The interface energy with no reservoir has each cell at the potentials that favour it least, of those that the two crystals allow. A relaxation has settled once its forces are under 0.12 eV/Å and the next step promises under 0.03 eV, or once they are under 0.35 eV/Å and two steps have gained under 0.03 eV.", "check_against_measurements": {"summary": "This method failed its comparison with measurements on such contacts. Against published electron barriers of 28 contacts on ZnO and β-Ga₂O₃, it was 0.57 eV off (root mean square), and 0.28 eV too low on average. The difference between two contacts was 0.75 eV off, which is worse than the 0.25 eV of predicting none, as it makes barriers vary with the metal far more than measured ones do. Compounds and interface energies are unchecked. That comparison came before the search was made to favour stoichiometric faces, and a rerun of most of its cases was still worse than predicting none. The calculated gaps of ZnO and β-Ga₂O₃ are only 2.50 and 4.19 eV, against a measured 3.35 (as quoted in Allen's thesis, University of Canterbury, 2008) and 4.88 (as quoted by Mock et al., Physical Review B 96, 245205, 2017), so hole barriers are probably too low. So these values are this method's, and aren't known to be a real contact's.", "properties": {}}, "notes": ["with one cell, the barrier is that of the arrangement found, and another search could give a different one", "every interface is clean and at 0 K; the search lets the outer 3 to 4 Å of each crystal mix, which for a reactive metal can take up most or all of the contact, as that may be only 11 Å thick", "the search is short and can miss the lowest arrangement, and the barriers have no image lowering or band bending", "the k-mesh is shifted to leave out the zone's centre, so states at a band's very edge aren't sampled; a negative barrier means that the Fermi level lies in the band, and its size is rough", "in choosing the cells, any more or less O than a stoichiometric face has was priced at whichever end of the semiconductor's range of chemical potentials favours it least"], "caution": "Some of these results are doubtful; see the notes after them.", "electron_barrier_eV": 0.31, "hole_barrier_eV": 3.87, "hse06_band_gap_eV": 4.19, "interface_energy_J_per_m2": 2.14, "interface_energy_with_no_reservoir_J_per_m2": 2.48, "values_are": "means over the cells", "cells_without_a_result": 0, "barrier_standard_error_eV": 0.27, "barrier_standard_error_is": "from the 0.27 eV by which such a contact's cells usually scatter", "chemical_potentials_against_the_elements_eV": {"Ga": -2.61, "O": -1.74, "Co": -0.25, "Si": -0.5}, "cells": [{"contact_face": "(001)", "contact_strains_percent": [-0.1, -1.8], "area_angstrom2": 70.6, "formula": "Co66Ga64O96Si39", "electron_barrier_eV": 0.31, "hole_barrier_eV": 3.87, "interface_energy_J_per_m2": 2.14, "rough_electron_barriers_at_the_semiconductors_upper_and_lower_faces_from_the_field_in_its_middle_eV": [0.42, 0.2], "k_mesh": [4, 2, 1], "largest_force_eV_per_angstrom": 0.057, "relaxation_settled": true, "thickest_mixed_layer_angstrom": 0.0, "contact_atoms": 105, "contact_atoms_over_3.6_angstrom_from_the_semiconductors": 79, "structure_from_the_learned_potential": {"lattice_angstrom": [[-6.077, 0.0, 0.0], [-3.038, -11.616, 0.0], [1.761, 2.232, 40.653]], "species": ["Co", "Co", "Co", "Co", "Co", "Co", "Co", "Co", "Si", "Si", "Si", "Si", "Co", "Co", "Co", "Co", "Si", "Si", "Co", "Co", "Si", "Si", "Ga", "O", "O", "O", "O", "O", "Ga", "O", "Ga", "O", "O", "Ga", "Ga", "Ga", "Ga", "Ga", "O", "O", "O", "O", "O", "O", "O", "O", "Ga", "Ga", "Ga", "Ga", "Ga", "Ga", "O", "Ga", "Ga", "O", "O", "O", "O", "O", "O", "O", "O", "O", "O", "O", "O", "O", "O", "O", "Ga", "Ga", "Ga", "Ga", "Ga", "Ga", "Ga", "Ga", "O", "O", "O", "O", "O", "O", "O", "O", "Ga", "Ga", "Ga", "Ga", "Ga", "Ga", "Ga", "Ga", "O", "O", "O", "O", "O", "O", "O", "O", "O", "O", "O", "O", "O", "O", "O", "O", "Ga", "Ga", "Ga", "Ga", "Ga", "Ga", "Ga", "Ga", "O", "O", "O", "O", "O", "O", "O", "O", "Ga", "Ga", "Ga", "Ga", "Ga", "Ga", "Ga", "Ga", "O", "O", "O", "O", "O", "O", "O", "O", "O", "O", "O", "O", "O", "O", "O", "O", "Ga", "Ga", "Ga", "Ga", "Ga", "Ga", "Ga", "Ga", "O", "O", "O", "O", "O", "O", "O", "O", "Ga", "Ga", "Ga", "Ga", "Ga", "Ga", "O", "O", "O", "Ga", "O", "O", "O", "O", "O", "Ga", "Si", "Si", "Si", "Co", "Co", "Co", "Co", "Si", "Si", "Si", "Si", "Co", "Co", "Co", "Co", "Co", "Co", "Co", "Co", "Si", "Si", "Si", "Si", "Co", "Co", "Co", "Co", "Co", "Co", "Co", "Co", "Si", "Si", "Si", "Si", "Co", "Co", "Co", "Co", "Co", "Co", "Co", "Co", "Si", "Si", "Si", "Si", "Co", "Co", "Co", "Co", "Co", "Co", "Co", "Co", "Si", "Si", "Si", "Si", "Co", "Co", "Co", "Co", "Co", "Co", "Co", "Co", "Si", "Si", "Si", "Si", "Co", "Co", "Co", "Co", "Co", "Co", "Co", "Co", "Si", "Si", "Si", "Si"], "cartesian_positions_angstrom": [[-4.881, -0.971, -15.454], [-2.616, -3.918, -15.478], [-4.127, -9.676, -15.278], [-6.444, -6.79, -15.324], [-6.022, -11.17, -14.916], [-0.688, -2.533, -15.109], [-4.613, -5.277, -14.981], [-2.254, -8.256, -14.884], [-6.654, -4.686, -14.292], [-4.341, -7.476, -14.213], [-8.076, -10.394, -14.196], [-2.589, -1.66, -14.133], [-0.682, -0.238, -14.038], [-4.402, -2.96, -14.079], [-2.493, -5.922, -14.021], [-6.076, -8.83, -13.71], [-6.172, -2.129, -13.045], [-4.844, -10.431, -12.953], [-4.378, -0.656, -13.057], [-2.112, -3.613, -12.998], [-7.429, -7.327, -12.968], [-4.024, -4.756, -12.86], [-6.055, -8.756, -11.175], [-4.751, -4.799, -11.354], [-7.702, -7.277, -11.197], [-1.552, -4.179, -11.076], [-4.299, -1.196, -11.142], [-4.492, -7.613, -10.941], [-2.974, -2.551, -11.002], [-4.48, -10.207, -11.185], [-6.172, -2.946, -10.855], [-7.665, -9.875, -10.952], [-1.448, -1.529, -10.693], [-3.032, -8.732, -10.683], [-1.577, -5.71, -10.088], [-4.605, -6.035, -9.993], [-7.54, -11.433, -9.971], [-4.512, -11.578, -9.858], [-3.068, -5.807, -9.041], [-6.146, -5.805, -9.053], [-3.094, -2.935, -9.068], [-6.026, -2.997, -8.986], [-6.052, -11.427, -8.926], [-9.036, -11.473, -8.941], [-6.082, -8.7, -9.026], [-3.045, -8.717, -8.836], [-1.544, -2.9, -7.989], [-4.532, -2.904, -7.893], [-7.542, -8.698, -7.859], [-4.625, -8.702, -7.855], [-3.05, -5.881, -7.052], [-6.106, -5.854, -7.057], [-1.502, -1.287, -7.122], [-3.026, -0.072, -7.008], [-6.05, -0.075, -7.015], [-4.592, -7.066, -7.046], [-4.536, -1.294, -7.029], [-7.601, -7.084, -7.003], [-1.539, -4.457, -6.963], [-4.56, -4.476, -6.922], [-4.556, -10.277, -6.882], [-7.572, -10.272, -6.872], [-3.037, -11.476, -5.077], [-6.062, -11.476, -5.068], [-6.088, -5.651, -5.082], [-3.04, -5.658, -5.083], [-3.038, -8.846, -4.931], [-6.076, -8.846, -4.931], [-6.076, -3.038, -4.931], [-3.038, -3.038, -4.931], [-7.596, -10.055, -4.864], [-4.557, -10.055, -4.864], [-4.557, -4.247, -4.864], [-1.519, -4.247, -4.864], [-6.076, -1.428, -4.054], [-3.038, -1.428, -4.054], [-6.076, -7.236, -4.054], [-3.038, -7.236, -4.054], [-4.557, -1.385, -3.02], [-1.519, -1.385, -3.02], [-4.557, -7.193, -3.02], [-7.596, -7.193, -3.02], [-7.596, -10.19, -2.931], [-4.557, -10.19, -2.931], [-4.557, -4.382, -2.931], [-1.519, -4.382, -2.931], [-6.076, -10.147, -1.897], [-3.038, -10.147, -1.897], [-3.038, -4.339, -1.897], [-6.076, -4.339, -1.897], [-4.557, -1.52, -1.087], [-1.519, -1.52, -1.087], [-4.557, -7.328, -1.087], [-7.596, -7.328, -1.087], [-3.038, -2.729, -1.02], [-6.076, -2.729, -1.02], [-3.038, -8.537, -1.02], [-6.076, -8.537, -1.02], [-3.038, -0.118, -0.913], [-6.076, -0.118, -0.913], [-3.038, -5.926, -0.913], [-6.076, -5.926, -0.913], [-4.557, -1.303, 0.913], [-1.519, -1.303, 0.913], [-4.557, -7.111, 0.913], [-7.596, -7.111, 0.913], [-7.596, -10.308, 1.02], [-4.557, -10.308, 1.02], [-4.557, -4.5, 1.02], [-1.519, -4.5, 1.02], [-6.076, -11.517, 1.087], [-3.038, -11.517, 1.087], [-3.038, -5.709, 1.087], [-6.076, -5.709, 1.087], [-4.557, -2.89, 1.897], [-1.519, -2.89, 1.897], [-4.557, -8.698, 1.897], [-7.596, -8.698, 1.897], [-3.038, -2.847, 2.931], [-6.076, -2.847, 2.931], [-3.038, -8.655, 2.931], [-6.076, -8.655, 2.931], [-3.038, -0.036, 3.02], [-6.076, -0.036, 3.02], [-3.038, -5.844, 3.02], [-6.076, -5.844, 3.02], [-4.557, -11.61, 4.054], [-7.596, -11.61, 4.054], [-1.519, -5.802, 4.054], [-4.557, -5.802, 4.054], [-3.038, -2.982, 4.864], [-6.076, -2.982, 4.864], [-3.038, -8.79, 4.864], [-6.076, -8.79, 4.864], [-1.519, -4.192, 4.931], [-4.557, -4.192, 4.931], [-7.596, -10.0, 4.931], [-4.557, -10.0, 4.931], [-1.508, -1.579, 5.069], [-4.543, -1.578, 5.059], [-7.604, -7.371, 5.072], [-4.57, -7.379, 5.066], [-3.051, -8.555, 6.887], [-6.095, -8.565, 6.897], [-6.038, -2.77, 6.906], [-3.036, -2.773, 6.909], [-6.044, -0.181, 7.01], [-3.012, -0.16, 7.01], [-3.094, -5.96, 7.026], [-6.092, -5.985, 7.072], [-1.502, -1.357, 7.031], [-4.52, -1.354, 7.026], [-7.639, -7.174, 7.041], [-4.59, -7.202, 7.053], [-3.06, -10.161, 7.833], [-5.991, -10.152, 7.886], [-6.006, -4.347, 7.854], [-3.069, -4.35, 7.88], [-7.58, -10.114, 8.864], [-1.492, -4.34, 8.85], [-4.506, -10.125, 8.909], [-1.483, -1.527, 9.008], [-7.74, -7.295, 9.017], [-4.502, -1.479, 9.023], [-4.544, -4.322, 9.033], [-4.662, -7.288, 9.086], [-6.041, -1.32, 9.953], [-6.224, -7.073, 10.0], [-2.986, -1.397, 10.059], [-3.153, -7.575, 10.065], [-1.412, -4.176, 10.681], [-7.616, -10.233, 10.713], [-6.05, -11.375, 10.938], [-2.905, -3.086, 10.917], [-6.16, -5.478, 10.954], [-4.467, -4.373, 11.021], [-3.068, -9.061, 11.129], [-8.995, -11.553, 11.126], [-3.052, -5.919, 11.121], [-6.06, -2.848, 11.153], [-6.47, -8.526, 11.203], [-4.412, -10.464, 11.714], [-3.003, -5.794, 12.84], [-6.527, -8.465, 12.88], [-5.568, -2.679, 12.864], [-4.231, -4.191, 13.584], [-5.368, -10.009, 13.813], [-0.344, -1.0, 13.847], [-7.767, -7.041, 13.931], [-3.515, -8.43, 14.071], [-5.924, -5.54, 14.012], [-7.321, -11.261, 14.088], [-2.086, -2.485, 14.033], [-4.185, -1.854, 14.656], [-1.945, -4.697, 14.641], [-5.586, -7.71, 14.797], [-3.342, -10.562, 14.886], [-6.119, -3.302, 15.098], [-7.526, -9.158, 15.169], [-3.772, -6.238, 15.144], [-2.301, -0.413, 15.221], [-7.883, -7.037, 16.162], [-4.078, -4.1, 15.952], [-6.354, -1.214, 16.071], [-5.563, -9.92, 16.12], [-6.053, -5.624, 16.265], [-2.257, -2.734, 16.287], [-7.544, -11.444, 16.349], [-3.728, -8.503, 16.351], [-2.425, -5.137, 17.163], [-4.691, -2.275, 17.151], [-3.905, -10.97, 17.224], [-6.182, -8.058, 17.22], [-6.676, -3.779, 17.436], [-2.876, -0.901, 17.482], [-8.165, -9.592, 17.474], [-4.39, -6.658, 17.459], [-2.384, -7.464, 18.312], [-4.663, -4.551, 18.239], [-0.858, -1.667, 18.271], [-6.169, -10.375, 18.301], [-6.551, -6.003, 18.706], [-2.759, -3.11, 18.699], [-5.033, -0.214, 18.72], [-4.272, -8.914, 18.741], [-2.505, -5.246, 19.483], [-4.788, -2.355, 19.472], [-4.017, -11.049, 19.525], [-6.299, -8.136, 19.521], [-6.595, -3.727, 19.762], [-2.785, -0.816, 19.774], [-8.111, -9.518, 19.786], [-4.317, -6.614, 19.785], [-1.851, -7.064, 20.698], [-4.133, -4.179, 20.663], [-0.332, -1.275, 20.669], [-5.653, -9.975, 20.69], [-5.943, -5.546, 20.973], [-2.14, -2.656, 20.937], [-7.46, -11.358, 20.927], [-3.658, -8.44, 20.978], [-1.897, -4.788, 21.752], [-4.164, -1.88, 21.712], [-3.402, -10.579, 21.755], [-5.685, -7.68, 21.76], [-6.061, -3.339, 22.156], [-2.26, -0.42, 22.166], [-7.583, -9.112, 22.186], [-3.792, -6.24, 22.21], [-7.862, -7.007, 23.031], [-4.055, -4.134, 22.984], [-6.319, -1.183, 22.961], [-5.549, -9.885, 22.979], [-6.032, -5.653, 23.29], [-2.247, -2.739, 23.229], [-7.542, -11.421, 23.212], [-3.764, -8.508, 23.304], [-2.428, -5.166, 24.18], [-4.697, -2.3, 24.082], [-3.922, -10.971, 24.164], [-6.21, -8.045, 24.182], [-6.662, -3.792, 24.355], [-2.882, -0.891, 24.353], [-8.177, -9.571, 24.376], [-4.39, -6.692, 24.526]]}, "structure_relaxed_in_r2scan": {"lattice_angstrom": [[-6.077, 0.0, 0.0], [-3.038, -11.616, 0.0], [1.805, 2.259, 40.818]], "species": ["Co", "Co", "Co", "Co", "Co", "Co", "Co", "Co", "Si", "Si", "Si", "Si", "Co", "Co", "Co", "Co", "Si", "Si", "Co", "Co", "Si", "Si", "Ga", "O", "O", "O", "O", "O", "Ga", "O", "Ga", "O", "O", "Ga", "Ga", "Ga", "Ga", "Ga", "O", "O", "O", "O", "O", "O", "O", "O", "Ga", "Ga", "Ga", "Ga", "Ga", "Ga", "O", "Ga", "Ga", "O", "O", "O", "O", "O", "O", "O", "O", "O", "O", "O", "O", "O", "O", "O", "Ga", "Ga", "Ga", "Ga", "Ga", "Ga", "Ga", "Ga", "O", "O", "O", "O", "O", "O", "O", "O", "Ga", "Ga", "Ga", "Ga", "Ga", "Ga", "Ga", "Ga", "O", "O", "O", "O", "O", "O", "O", "O", "O", "O", "O", "O", "O", "O", "O", "O", "Ga", "Ga", "Ga", "Ga", "Ga", "Ga", "Ga", "Ga", "O", "O", "O", "O", "O", "O", "O", "O", "Ga", "Ga", "Ga", "Ga", "Ga", "Ga", "Ga", "Ga", "O", "O", "O", "O", "O", "O", "O", "O", "O", "O", "O", "O", "O", "O", "O", "O", "Ga", "Ga", "Ga", "Ga", "Ga", "Ga", "Ga", "Ga", "O", "O", "O", "O", "O", "O", "O", "O", "Ga", "Ga", "Ga", "Ga", "Ga", "Ga", "O", "O", "O", "Ga", "O", "O", "O", "O", "O", "Ga", "Si", "Si", "Si", "Co", "Co", "Co", "Co", "Si", "Si", "Si", "Si", "Co", "Co", "Co", "Co", "Co", "Co", "Co", "Co", "Si", "Si", "Si", "Si", "Co", "Co", "Co", "Co", "Co", "Co", "Co", "Co", "Si", "Si", "Si", "Si", "Co", "Co", "Co", "Co", "Co", "Co", "Co", "Co", "Si", "Si", "Si", "Si", "Co", "Co", "Co", "Co", "Co", "Co", "Co", "Co", "Si", "Si", "Si", "Si", "Co", "Co", "Co", "Co", "Co", "Co", "Co", "Co", "Si", "Si", "Si", "Si", "Co", "Co", "Co", "Co", "Co", "Co", "Co", "Co", "Si", "Si", "Si", "Si"], "cartesian_positions_angstrom": [[-4.882, -0.962, -15.485], [-2.626, -3.937, -15.522], [-4.144, -9.657, -15.334], [-6.461, -6.805, -15.385], [-6.018, -11.151, -14.961], [-0.687, -2.54, -15.148], [-4.66, -5.28, -15.061], [-2.257, -8.242, -15.005], [-6.72, -4.697, -14.34], [-4.374, -7.465, -14.287], [-8.102, -10.374, -14.295], [-2.59, -1.658, -14.178], [-0.672, -0.254, -14.043], [-4.391, -2.944, -14.131], [-2.555, -5.945, -14.04], [-6.085, -8.82, -13.722], [-6.118, -2.131, -13.05], [-4.775, -10.393, -13.009], [-4.374, -0.569, -13.052], [-2.161, -3.579, -13.043], [-7.452, -7.31, -13.006], [-4.048, -4.74, -12.89], [-6.042, -8.759, -11.334], [-4.783, -4.877, -11.398], [-7.73, -7.271, -11.204], [-1.548, -4.191, -11.05], [-4.199, -1.082, -11.151], [-4.52, -7.66, -10.875], [-2.984, -2.544, -11.058], [-4.441, -10.202, -11.207], [-6.191, -2.949, -10.856], [-7.625, -9.832, -10.899], [-1.464, -1.568, -10.597], [-3.012, -8.716, -10.638], [-1.593, -5.715, -10.086], [-4.629, -6.048, -10.001], [-7.505, -11.391, -9.927], [-4.492, -11.565, -9.892], [-3.09, -5.823, -9.024], [-6.159, -5.815, -9.027], [-3.106, -2.942, -9.035], [-6.025, -3.005, -8.952], [-6.008, -11.413, -8.89], [-9.028, -11.476, -8.925], [-6.086, -8.69, -8.904], [-3.041, -8.716, -8.784], [-1.55, -2.885, -8.011], [-4.536, -2.899, -7.888], [-7.544, -8.684, -7.812], [-4.621, -8.69, -7.819], [-3.056, -5.868, -7.051], [-6.112, -5.853, -7.059], [-1.494, -1.298, -7.06], [-3.01, -0.075, -7.003], [-6.047, -0.077, -7.012], [-4.588, -7.057, -6.973], [-4.529, -1.291, -6.993], [-7.617, -7.068, -6.939], [-1.546, -4.446, -6.931], [-4.565, -4.472, -6.884], [-4.538, -10.28, -6.833], [-7.579, -10.28, -6.829], [-3.033, -11.471, -5.039], [-6.06, -11.469, -5.033], [-6.092, -5.64, -5.043], [-3.042, -5.643, -5.04], [-3.038, -8.846, -4.931], [-6.076, -8.846, -4.931], [-6.076, -3.038, -4.931], [-3.038, -3.038, -4.931], [-7.596, -10.055, -4.864], [-4.557, -10.055, -4.864], [-4.557, -4.247, -4.864], [-1.519, -4.247, -4.864], [-6.076, -1.428, -4.054], [-3.038, -1.428, -4.054], [-6.076, -7.236, -4.054], [-3.038, -7.236, -4.054], [-4.557, -1.385, -3.02], [-1.519, -1.385, -3.02], [-4.557, -7.193, -3.02], [-7.596, -7.193, -3.02], [-7.596, -10.19, -2.931], [-4.557, -10.19, -2.931], [-4.557, -4.382, -2.931], [-1.519, -4.382, -2.931], [-6.076, -10.147, -1.897], [-3.038, -10.147, -1.897], [-3.038, -4.339, -1.897], [-6.076, -4.339, -1.897], [-4.557, -1.52, -1.087], [-1.519, -1.52, -1.087], [-4.557, -7.328, -1.087], [-7.596, -7.328, -1.087], [-3.038, -2.729, -1.02], [-6.076, -2.729, -1.02], [-3.038, -8.537, -1.02], [-6.076, -8.537, -1.02], [-3.038, -0.118, -0.913], [-6.076, -0.118, -0.913], [-3.038, -5.926, -0.913], [-6.076, -5.926, -0.913], [-4.557, -1.303, 0.913], [-1.519, -1.303, 0.913], [-4.557, -7.111, 0.913], [-7.596, -7.111, 0.913], [-7.596, -10.308, 1.02], [-4.557, -10.308, 1.02], [-4.557, -4.5, 1.02], [-1.519, -4.5, 1.02], [-6.076, -11.517, 1.087], [-3.038, -11.517, 1.087], [-3.038, -5.709, 1.087], [-6.076, -5.709, 1.087], [-4.557, -2.89, 1.897], [-1.519, -2.89, 1.897], [-4.557, -8.698, 1.897], [-7.596, -8.698, 1.897], [-3.038, -2.847, 2.931], [-6.076, -2.847, 2.931], [-3.038, -8.655, 2.931], [-6.076, -8.655, 2.931], [-3.038, -0.036, 3.02], [-6.076, -0.036, 3.02], [-3.038, -5.844, 3.02], [-6.076, -5.844, 3.02], [-4.557, -11.61, 4.054], [-7.596, -11.61, 4.054], [-1.519, -5.802, 4.054], [-4.557, -5.802, 4.054], [-3.038, -2.982, 4.864], [-6.076, -2.982, 4.864], [-3.038, -8.79, 4.864], [-6.076, -8.79, 4.864], [-1.519, -4.192, 4.931], [-4.557, -4.192, 4.931], [-7.596, -10.0, 4.931], [-4.557, -10.0, 4.931], [-1.514, -1.588, 5.034], [-4.551, -1.588, 5.023], [-7.603, -7.38, 5.038], [-4.567, -7.389, 5.032], [-3.046, -8.554, 6.853], [-6.092, -8.56, 6.858], [-6.049, -2.775, 6.869], [-3.046, -2.772, 6.87], [-6.055, -0.174, 6.938], [-3.032, -0.165, 6.944], [-3.086, -5.957, 6.982], [-6.081, -5.98, 7.009], [-1.512, -1.354, 7.023], [-4.539, -1.361, 7.024], [-7.629, -7.166, 7.034], [-4.578, -7.2, 7.057], [-3.068, -10.169, 7.814], [-6.012, -10.164, 7.844], [-6.007, -4.357, 7.848], [-3.082, -4.35, 7.868], [-7.586, -10.12, 8.813], [-1.5, -4.332, 8.802], [-4.53, -10.123, 8.843], [-1.502, -1.5, 8.958], [-7.701, -7.291, 8.973], [-4.539, -1.482, 8.987], [-4.55, -4.326, 8.995], [-4.628, -7.288, 9.058], [-6.073, -1.36, 9.956], [-6.193, -7.099, 9.991], [-3.01, -1.403, 10.026], [-3.106, -7.548, 10.051], [-1.469, -4.241, 10.648], [-7.623, -10.243, 10.678], [-6.077, -11.384, 10.897], [-2.928, -3.093, 10.841], [-6.149, -5.477, 10.871], [-4.486, -4.358, 11.08], [-3.054, -9.06, 11.061], [-9.011, -11.542, 11.047], [-2.972, -5.896, 11.089], [-6.16, -2.858, 11.156], [-6.48, -8.533, 11.19], [-4.408, -10.488, 11.728], [-2.972, -5.778, 12.845], [-6.53, -8.465, 12.886], [-5.635, -2.693, 12.874], [-4.252, -4.201, 13.518], [-5.283, -9.942, 13.812], [-0.18, -0.912, 13.876], [-7.689, -6.981, 13.927], [-3.455, -8.357, 14.093], [-5.904, -5.514, 14.029], [-7.19, -11.256, 14.074], [-1.992, -2.414, 14.089], [-4.158, -1.899, 14.714], [-1.975, -4.648, 14.697], [-5.575, -7.716, 14.877], [-3.355, -10.522, 14.986], [-6.101, -3.318, 15.122], [-7.514, -9.164, 15.138], [-3.775, -6.23, 15.134], [-2.272, -0.42, 15.251], [-7.911, -7.056, 16.186], [-4.059, -4.09, 15.935], [-6.369, -1.244, 16.134], [-5.596, -9.951, 16.158], [-6.081, -5.644, 16.281], [-2.222, -2.712, 16.345], [-7.556, -11.452, 16.339], [-3.723, -8.517, 16.374], [-2.431, -5.134, 17.153], [-4.673, -2.285, 17.153], [-3.914, -10.979, 17.259], [-6.195, -8.074, 17.219], [-6.667, -3.788, 17.489], [-2.879, -0.894, 17.527], [-8.159, -9.596, 17.52], [-4.395, -6.663, 17.497], [-2.382, -7.456, 18.378], [-4.651, -4.55, 18.302], [-0.844, -1.665, 18.371], [-6.169, -10.373, 18.38], [-6.551, -6.005, 18.702], [-2.748, -3.108, 18.721], [-5.021, -0.216, 18.737], [-4.27, -8.916, 18.751], [-2.508, -5.245, 19.523], [-4.78, -2.354, 19.523], [-4.0, -11.044, 19.603], [-6.296, -8.134, 19.572], [-6.593, -3.734, 19.836], [-2.776, -0.813, 19.851], [-8.114, -9.518, 19.861], [-4.32, -6.623, 19.855], [-1.846, -7.051, 20.741], [-4.123, -4.169, 20.708], [-0.312, -1.268, 20.737], [-5.644, -9.964, 20.745], [-5.935, -5.545, 21.036], [-2.13, -2.647, 21.017], [-7.455, -11.348, 21.014], [-3.656, -8.434, 21.058], [-1.891, -4.785, 21.856], [-4.162, -1.879, 21.826], [-3.407, -10.572, 21.883], [-5.691, -7.677, 21.867], [-6.062, -3.344, 22.214], [-2.26, -0.416, 22.228], [-7.592, -9.114, 22.237], [-3.8, -6.238, 22.252], [-7.866, -6.997, 23.102], [-4.051, -4.125, 23.058], [-6.317, -1.186, 23.054], [-5.547, -9.885, 23.07], [-6.026, -5.64, 23.399], [-2.237, -2.73, 23.348], [-7.539, -11.414, 23.339], [-3.754, -8.494, 23.426], [-2.43, -5.153, 24.26], [-4.687, -2.292, 24.178], [-3.91, -10.976, 24.28], [-6.223, -8.047, 24.25], [-6.664, -3.783, 24.476], [-2.867, -0.878, 24.468], [-8.166, -9.563, 24.507], [-4.394, -6.687, 24.655]]}}], "notes_on_the_results": {"notes": ["at electron barriers under 0.31 eV the Fermi level is inside r²SCAN's own conduction band, whose electrons may hold the barrier up", "the search could add or remove atoms at the chemical potentials given, as if from a reservoir, and the interface energy includes what that gained; had the two crystals been their only source, with pure elements left over, the same cells would give 2.48 J/m², or less if those elements reacted in turn", "the valence edge is the highest level on the k-mesh, without spin–orbit coupling, so the gap and the hole barrier may be a little over this method's converged values", "the learned potential has no spin; in r²SCAN the moments were started parallel, and some may have turned over; no other start was tried, though another order may lie lower, and the real crystal may be antiferromagnetic or nonmagnetic"]}, "run_times": ["structure search with the learned potential PET-MAD, 2 runs (183 to 265 atoms): 1,172 to 1,403 s each on 16 vCPUs (AMD EPYC).", "r²SCAN relaxation (265 atoms): 3,192 s on 16 vCPUs (AMD EPYC).", "r²SCAN single point (265 atoms): 3,117 s on 60 vCPUs (AMD EPYC).", "r²SCAN relaxation of the bulk contact, strained and unstrained, in the DFT code (12 atoms): 233 s on 4 vCPUs (AMD EPYC)."]}